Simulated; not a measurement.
{"material": "AlN with Zn on 25% of the cation sites and Ge on 25% of the cation sites, stress-free", "wanted": "its permittivity, stiffness and piezoelectric constants", "series": ["AlN with 12 Zn on cation sites and 12 X on cation sites, in a cell of 48 formula units, stress-free: the element X changes", "AlN with 12 X on cation sites and 12 Ge on cation sites, in a cell of 48 formula units, stress-free: the element X changes", "AlN with n Zn on cation sites and n Ge on cation sites, in a cell of 48 formula units, stress-free: the number n changes"], "method": "Plane-wave PAW DFT in our DFT code, at 0 K, in a neutral periodic cell of 48 formula units, Al24Zn12Ge12N48, with a smooth cutoff centred at 570 eV (510 in HSE06). Structures were searched with the learned potential PET-MAD, and relaxed on the forces of r²SCAN+rVV10. The cations are in one fixed quasi-random arrangement. The cell's a and c are relaxed, and it keeps its hexagonal shape. Values in r²SCAN, PBEsol, LDA and HSE06 are each relaxed again in that functional, on its own lattice. Gaps are between the last filled and the first empty level on four k-points that include Γ, after a search for lower electronic states. Optical permittivities and Born charges are by perturbation theory, on k-points that our DFT code refines. The ions' harmonic response, the stiffness and the Berry phases are by finite differences on the k-point (¼, ¼, ¼), and in HSE06 on those four points.", "definitions": "Permittivities are relative and at fixed strain, stiffnesses are at fixed field, and piezoelectric constants are the proper ones. All are those of one domain, with no part from moving walls, hopping defects or a change of phase. Axis 3 is c, from a cation to the anion that it bonds along c, and the tensors are averaged about it. d33f = e33/C33 and e31f = e31 − e33·C13/C33 are a clamped film's, kt² = e33²/(e33² + ε₀·ε33·C33), and the sound speed is the longitudinal one at open circuit. The effective polar frequency is that at which one vibration with all the Born charges' strength would give the ions' part of the permittivity. The shifts are means along axis 3, for a field or a strain along it, and linearity is tested only there. Coordinations are Hoppe's effective ones.", "known_errors": ["Mean errors of r²SCAN+rVV10 against measurements at room temperature, with marks that were set beforehand: undoped wurtzites' stiffness, 5% on 15 values (mark 10%); undoped wurtzites' piezoelectric constants, 17% on 6 values (mark 20%); undoped wurtzites' static permittivity, 8% on 5 values (mark 15%); AlScN's stiffness, 5% on 14 values (mark 10%) and 8% on 6 changes with doping (mark 50%); AlScN's piezoelectric constants e, 10% on 11 values (mark 20%) and 22% on 2 changes with doping (mark 50%); AlScN's piezoelectric constants d, 13% on 7 values (mark 30%); d33 in wurtzite alloys other than AlScN, 57% on 4 values (mark 30%), which misses; their gain in d33, 37% on 6 changes with doping (mark 50%); AlN alloys' coupling, 36% on 7 values (mark 30%) and 65% on 2 changes with doping (mark 50%), which misses; AlN alloys' sound speed, 6% on 5 values (mark 7%) and 20% on 3 changes with doping (mark 50%); AlN alloys' static permittivity, 19% on 8 values (mark 20%); wurtzites' optical permittivity, 12% on 11 values (mark 10%) and 37% on 5 changes with doping (mark 50%), which misses.", "For AlN and its alloys alone, the sizes were off by these amounts: static permittivity −35 to +15% (9 values); constants e −13 to +24% (14 values); constants d −22 to +28% (9 values); coupling −4 to +94% (7 values); stiffness −16 to +14% (19 values); optical permittivity −6 to −3% (3 values).", "Most alloys' measured values are films' or resonators', and laboratories differ by up to about half, so that error may not all be the method's. Strained films, GaN's piezoelectric constants and hosts other than AlN, GaN and ZnO weren't checked against measurements.", "Against denser k-meshes, in three alloys, the semilocal permittivities, stiffnesses and e33 moved by 0.2% at most, and the shears' e by under 2%.", "In 8 polar cells VASP, along our DFT code's patterns of shifts, differed on average by 12.6% in the ions' part of ε33, 1.2% in e33 and 0.3% in C33.", "In 12 nitride alloys, the standard deviation between two or three quasi-random arrangements was 0 to 8% in e33, 1 to 12% in d33f and 0 to 5% in ε33."], "phases": {"wurtzite": {"static_permittivity_33": {"r²SCAN+rVV10": 10.2, "r²SCAN": 10.26, "PBEsol": 10.96, "LDA": 10.57, "HSE06": 10.01}, "static_permittivity_11": {"r²SCAN+rVV10": 9.23, "r²SCAN": 9.29, "PBEsol": 9.89, "LDA": 9.57, "HSE06": 9.04}, "optical_permittivity_33": {"r²SCAN+rVV10": 5.16, "r²SCAN": 5.14, "PBEsol": 5.69, "LDA": 5.53, "HSE06": 4.88}, "optical_permittivity_11": {"r²SCAN+rVV10": 4.97, "r²SCAN": 4.95, "PBEsol": 5.45, "LDA": 5.31, "HSE06": 4.72}, "e33_C_per_m2": {"r²SCAN+rVV10": 0.96, "r²SCAN": 0.9, "PBEsol": 0.98, "LDA": 1.04, "HSE06": 0.97}, "e31_C_per_m2": {"r²SCAN+rVV10": -0.46, "r²SCAN": -0.43, "PBEsol": -0.48, "LDA": -0.51, "HSE06": -0.44}, "e15_C_per_m2": {"r²SCAN+rVV10": -0.32, "r²SCAN": -0.29, "PBEsol": -0.33, "LDA": -0.36, "HSE06": -0.31}, "d33_pm_per_V": {"r²SCAN+rVV10": 3.4, "r²SCAN": 3.2, "PBEsol": 3.8, "LDA": 3.8, "HSE06": 3.4}, "d31_pm_per_V": {"r²SCAN+rVV10": -1.6, "r²SCAN": -1.5, "PBEsol": -1.8, "LDA": -1.9, "HSE06": -1.6}, "d15_pm_per_V": {"r²SCAN+rVV10": -3.3, "r²SCAN": -3.0, "PBEsol": -3.7, "LDA": -3.8, "HSE06": -3.1}, "d33f_pm_per_V": {"r²SCAN+rVV10": 2.52, "r²SCAN": 2.39, "PBEsol": 2.74, "LDA": 2.74, "HSE06": 2.58}, "e31f_C_per_m2": {"r²SCAN+rVV10": -0.71, "r²SCAN": -0.66, "PBEsol": -0.74, "LDA": -0.8, "HSE06": -0.7}, "thickness_coupling_kt2_percent": {"r²SCAN+rVV10": 2.6, "r²SCAN": 2.3, "PBEsol": 2.7, "LDA": 3.0, "HSE06": 2.7}, "C33_GPa": {"r²SCAN+rVV10": 380, "r²SCAN": 377, "PBEsol": 357, "LDA": 379, "HSE06": 375}, "C11_GPa": {"r²SCAN+rVV10": 353, "r²SCAN": 350, "PBEsol": 330, "LDA": 350, "HSE06": 353}, "C12_GPa": {"r²SCAN+rVV10": 131, "r²SCAN": 127, "PBEsol": 125, "LDA": 134, "HSE06": 128}, "C13_GPa": {"r²SCAN+rVV10": 100, "r²SCAN": 97, "PBEsol": 98, "LDA": 105, "HSE06": 99}, "C44_GPa": {"r²SCAN+rVV10": 97, "r²SCAN": 98, "PBEsol": 89, "LDA": 93, "HSE06": 100}, "sound_speed_along_c_km_per_s": {"r²SCAN+rVV10": 9.08, "r²SCAN": 9.06, "PBEsol": 8.83, "LDA": 9.0, "HSE06": 9.05}, "gap_eV": {"r²SCAN+rVV10": 1.74, "r²SCAN": 1.75, "PBEsol": 1.3, "LDA": 1.48, "HSE06": 2.72}, "lattice_constants_A": {"r²SCAN+rVV10": [3.143, 5.094], "r²SCAN": [3.148, 5.102], "PBEsol": [3.148, 5.105], "LDA": [3.121, 5.063], "HSE06": [3.149, 5.092]}, "what_explains_them_in_r²SCAN+rVV10": {"c_over_a": 1.621, "mean_u": 0.3774, "least_and_most_buckling_of_a_column_A": [0.54, 0.7], "volume_per_cation_site_A3": 21.79, "density_g_per_cm3": 4.726, "by_element": {"Al": {"coordination": 3.9, "bond_A": 1.887, "bader_charge_e": 2.5, "born_charge_11_33_e": [2.62, 2.74], "shift_against_N_pm_per_MV_per_cm": 0.22, "shift_against_N_pm_per_percent_of_strain": 0.81}, "Zn": {"coordination": 3.9, "bond_A": 2.012, "bader_charge_e": 1.12, "born_charge_11_33_e": [1.85, 1.99], "shift_against_N_pm_per_MV_per_cm": 0.25, "shift_against_N_pm_per_percent_of_strain": 1.16}, "Ge": {"coordination": 3.8, "bond_A": 1.865, "bader_charge_e": 2.07, "born_charge_11_33_e": [3.1, 3.22], "shift_against_N_pm_per_MV_per_cm": 0.22, "shift_against_N_pm_per_percent_of_strain": 0.66}, "N": {"coordination": 3.8, "bond_A": 1.903, "bader_charge_e": -2.05, "born_charge_11_33_e": [-2.55, -2.67]}}, "largest_shear_stress_that_the_held_shape_leaves_GPa": 0.3, "effective_polar_frequency_11_33_per_cm": [583, 561], "ions'_part_of_the_permittivity_33": {"linear": 5.04, "between fields of ±1 MV/cm": 5.04}, "with_the_ions_clamped": {"e33_C_per_m2": -0.68, "C33_GPa": 467}, "ions'_part_of_e33_C_per_m2": {"linear": 1.64, "between strains of ±0.5%": 1.64}}}}, "changes": {"from": "AlN, stress-free", "the wurtzite phase's static permittivity along c": {"r²SCAN+rVV10": 1.05, "r²SCAN": 1.09, "PBEsol": 1.17, "LDA": 1.04, "HSE06": 0.86, "methods_agree_on_the_sign": "yes"}, "the wurtzite phase's e33, in C/m²": {"r²SCAN+rVV10": -0.55, "r²SCAN": -0.56, "PBEsol": -0.61, "LDA": -0.6, "HSE06": -0.56, "methods_agree_on_the_sign": "yes"}, "the wurtzite phase's d33 with its plane clamped, in pm/V": {"r²SCAN+rVV10": -1.4, "r²SCAN": -1.42, "PBEsol": -1.74, "LDA": -1.69, "HSE06": -1.44, "methods_agree_on_the_sign": "yes"}, "the wurtzite phase's thickness coupling kt², in %": {"r²SCAN+rVV10": -4.2, "r²SCAN": -4.1, "PBEsol": -4.9, "LDA": -4.9, "HSE06": -4.4, "methods_agree_on_the_sign": "yes"}, "the wurtzite phase's C33, in GPa": {"r²SCAN+rVV10": -4, "r²SCAN": -7, "PBEsol": 3, "LDA": 8, "HSE06": -6, "methods_agree_on_the_sign": "no"}}, "r²SCAN+rVV10_structure_of_the_wurtzite_phase": {"cell_A": [[9.428, 0.0, 0.0], [0.0, 10.887, 0.0], [0.0, 0.0, 10.188]], "fractional_positions": {"Al": "0.9978 0.9998 0.0003; 0.1676 0.2467 0.9991; 0.9991 0.0025 0.5008; 0.1664 0.2477 0.5031; 0.0008 0.1681 0.7481; 0.1638 0.4126 0.7458; 0.9966 0.6666 0.2505; 0.0012 0.4996 0.5056; 0.9998 0.6640 0.7472; 0.3275 0.1648 0.2492; 0.4977 0.4159 0.2510; 0.4957 0.2474 0.5019; 0.4991 0.9242 0.2520; 0.4995 0.9187 0.7493; 0.8353 0.2480 0.9936; 0.6688 0.9995 0.4999; 0.8374 0.2465 0.5042; 0.6654 0.1691 0.7472; 0.8325 0.4162 0.7467; 0.6656 0.4984 0.9968; 0.8339 0.9208 0.2546; 0.6662 0.4970 0.5057; 0.8355 0.7549 0.5006; 0.6686 0.6654 0.7484", "Zn": "0.0082 0.1610 0.2510; 0.1687 0.4097 0.2511; 0.1642 0.9258 0.2476; 0.1704 0.9198 0.7518; 0.3348 0.0008 0.0013; 0.3296 0.0064 0.5032; 0.3363 0.1657 0.7463; 0.5036 0.4120 0.7513; 0.3316 0.4952 0.9991; 0.3328 0.6667 0.7493; 0.6692 0.0005 0.9995; 0.8316 0.7540 0.9986", "Ge": "0.0018 0.4967 0.9959; 0.1677 0.7528 0.9993; 0.1577 0.7567 0.5058; 0.5001 0.2497 0.9963; 0.4997 0.7510 0.9914; 0.3314 0.6627 0.2464; 0.3312 0.4924 0.5063; 0.5029 0.7561 0.5045; 0.6666 0.1661 0.2509; 0.8332 0.4152 0.2503; 0.6685 0.6679 0.2516; 0.8360 0.9206 0.7494", "N": "0.9845 0.9933 0.1803; 0.1743 0.2468 0.1793; 0.9993 0.1676 0.4485; 0.1651 0.4206 0.4488; 0.9885 0.0055 0.6850; 0.1559 0.2535 0.6859; 0.9993 0.1663 0.9368; 0.1550 0.4122 0.9343; 0.9859 0.5035 0.1834; 0.1664 0.7343 0.1867; 0.9978 0.6640 0.4376; 0.1544 0.9103 0.4437; 0.9958 0.5000 0.6896; 0.1557 0.7421 0.6814; 0.0105 0.6593 0.9364; 0.1562 0.9098 0.9490; 0.3441 0.0032 0.1988; 0.5047 0.2509 0.1908; 0.3322 0.1812 0.4323; 0.5006 0.4205 0.4385; 0.3437 0.9933 0.6918; 0.5139 0.2462 0.6776; 0.3376 0.1773 0.9450; 0.5095 0.4119 0.9506; 0.3441 0.5051 0.1998; 0.5022 0.7498 0.1892; 0.3340 0.6692 0.4385; 0.5137 0.9081 0.4343; 0.3269 0.4946 0.6838; 0.5127 0.7521 0.6824; 0.3326 0.6738 0.9475; 0.5057 0.9053 0.9327; 0.6675 0.0036 0.2012; 0.8196 0.2585 0.1830; 0.6680 0.1683 0.4358; 0.8335 0.4171 0.4354; 0.6703 0.9999 0.6872; 0.8323 0.2523 0.6899; 0.6664 0.1767 0.9351; 0.8346 0.4198 0.9389; 0.6676 0.5032 0.1925; 0.8282 0.7502 0.2020; 0.6648 0.6646 0.4380; 0.8330 0.9168 0.4419; 0.6807 0.5078 0.6842; 0.8340 0.7522 0.6885; 0.6553 0.6596 0.9361; 0.8411 0.9197 0.9278"}}, "run_times": ["one phase's search with PET-MAD, and its r²SCAN+rVV10 relaxations in our DFT code, 2 runs (96 atoms): 221 to 283 s each on 8 vCPUs (Intel Xeon).", "r²SCAN+rVV10 relaxations and responses to fields and strains, for 1 phase, in our DFT code (96 atoms): 899 s on 16 vCPUs (AMD EPYC).", "the phases relaxed again in r²SCAN, in our DFT code, with steps from PET-MAD (96 atoms): 77 s on 8 vCPUs (AMD EPYC).", "r²SCAN relaxations and responses to fields and strains, for 1 phase, in our DFT code (96 atoms): 683 s on 16 vCPUs (AMD EPYC).", "the phases relaxed again in PBEsol, in our DFT code, with steps from PET-MAD (96 atoms): 53 s on 8 vCPUs (AMD EPYC).", "PBEsol relaxations and responses to fields and strains, for 1 phase, in our DFT code (96 atoms): 1,101 s on 16 vCPUs (Intel Xeon).", "the phases relaxed again in LDA, in our DFT code, with steps from PET-MAD (96 atoms): 49 s on 8 vCPUs (AMD EPYC).", "LDA relaxations and responses to fields and strains, for 1 phase, in our DFT code (96 atoms): 496 s on 16 vCPUs (AMD EPYC).", "HSE06 relaxations and responses to fields and strains, for 1 phase, in our DFT code (96 atoms): 161 s on one H100."]}